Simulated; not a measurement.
{"formula": "Ca2La", "space_group": "Cmcm", "property": "magnetic ground state among collinear orders", "method": {"name": "r²SCAN", "program": "dft", "known_error": "On metals with no moment on V to Ni or in an f shell in our tests, it told rightly whether a magnet has a net moment or is an antiferromagnet in 4 of 7, gave moments to 7 of 18 that have no magnetic order, and made weak magnets' moments several times too large. Its competing phases and elements may have used any of our builds. Put on one zero, their energies agreed within 0.13 meV per atom in nine of ten, but about one magnetic run in fifty ended in another state."}, "notes": ["The moments are spins alone, and a site's is that within a sphere whose radius is about 0.4 of its atom's shortest bond.", "A label such as Ca1 counts that element's sites, in the structure's order.", "The polarisation is averaged over about 0.1 eV.", "r²SCAN can give a metal moments that are too large, or that the real one lacks, and can choose the wrong order."], "caution": "Some of these results are doubtful; see the notes after them.", "structure": {"cell": {"a": 3.821, "b": 20.691, "c": 6.266}, "sites": [["Ca", "4c", 0, 0.0563, 0.25], ["Ca", "4c", 0, 0.3867, 0.25], ["La", "4c", 0, 0.7245, 0.25]], "relaxed_in": "r²SCAN", "starting_structure": "a calculated one from the Alexandria database"}, "values": {"magnetic_order": "ferromagnetic", "kind_of_order_is_decided_in_this_method": true, "net_moment_μB_per_formula_unit": 0.9, "magnetisation_T": 0.084, "site_moments_μB": {"Ca1": 0.09, "Ca2": 0.12, "La": 0.41}, "spin_polarisation_at_fermi_level_percent": 21, "list_of_orders": [{"order": "parallel spins", "energy_meV_per_magnetic_atom": 0}, {"order": "spins opposed in 1/3 of the La–La pairs at 3.82 Å, half at 6.61 Å and half at 9.80 Å (0.3 μB on La)", "energy_meV_per_magnetic_atom": 10.7}, {"order": "spins opposed in 2/3 of the La–La pairs at 3.82 Å, all at 6.61 Å and all at 9.80 Å (0.2 μB on La)", "energy_meV_per_magnetic_atom": 41}, {"order": "spins opposed in none of the La–La pairs at 3.82 Å, none at 6.61 Å and all at 9.80 Å (0.2 μB on La)", "energy_meV_per_magnetic_atom": 47}]}, "ground_state": {"method": "r²SCAN", "program": "dft", "energy_above_hull_meV_per_atom": 16}, "notes_on_the_results": {"notes": ["By their coarse meshes of k-points, the list's energies can be several meV off.", "This is the lowest state found from nine collinear starts. The list's distances and energies, per La, are from rougher runs with fewer k-points, on the structure relaxed from parallel spins. With the two compared states relaxed and with the full k-points, the best other state lies 9.4 meV per La higher. The list leaves out further states, from +56 up."]}}